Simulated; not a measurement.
{"formula": "TaCo", "space_group": "R-3m", "property": "orbital make-up of the electronic states", "method": {"name": "r²SCAN, with Löwdin's projections of the states", "program": "our DFT code", "known_error": "In our tests on 61 crystals, our DFT code and VASP agreed within 0.05 eV on a centre and 1 point on a share nine times in ten, but another choice of orbitals often changes a share by 10 to 60% of itself, and typically moves a centre by 0.1 eV, or by 0.3 for an early metal's d and 0.7 for a metal's p."}, "notes": ["Our DFT code projects the states on free atoms' orbitals, made orthogonal by Löwdin's method, and our own script averages over energy, so counts and shares are approximate.", "A shell's centre is the mean energy of the middle 80% of its filled states, over all its element's atoms, and its marks are the means around their 10% and 90% points. Its count includes its share of the bonds, so a formally empty shell has one too.", "Energies are from the Fermi level, and states are counted down to −12 eV, or −17 for Ta 5d. A shell may have gaps between its marks, so its centre is a mean and needn't be a level. Weight in a distant band can pull a mark far out, and the centre too.", "Densities of states are of both spins, and are converged to about 5%, except beside narrow peaks and in dips. Those at the Fermi level are averaged over about 0.1 eV, so beside a steep edge they take in its tail.", "The rest of the states lies in shells that aren't named, such as most elements' outer s, or in no orbital, as between the atoms. Most metals' empty p shells aren't projected on, so their neighbours' counts and shares take in part of that weight.", "These states are calculated without spin–orbit coupling, which would split Ta 5d.", "The remaining notes are on the crystal's structure and ground state.", "r²SCAN puts the magnetic metals Cr, Fe and Co too low in energy beside many of their compounds, so one that has been made can seem unstable, most of all where that element is among its competing phases.", "r²SCAN can give a metal moments that are too large, or that the real one lacks, and can choose the wrong order."], "caution": "The crystal's structure or ground state is in some doubt; see the notes after the results.", "structure": {"cell": {"a": 4.905, "c": 52.236}, "sites": [["Ta", "3a", 0, 0, 0], ["Ta", "6c", 0, 0, 0.0836], ["Ta", "6c", 0, 0, 0.1721], ["Ta", "6c", 0, 0, 0.2245], ["Ta", "6c", 0, 0, 0.2743], ["Ta", "6c", 0, 0, 0.327], ["Ta", "6c", 0, 0, 0.4178], ["Co", "3b", 0, 0, 0.5], ["Co", "18h", 0.1627, 0.8373, 0.6272], ["Co", "18h", 0.1663, 0.8337, 0.5374]], "relaxed_in": "r²SCAN", "starting_structure": "a calculated one from the Materials Project"}, "values": {"filled_shells": {"Ta 5d": {"electrons_per_atom": 4.1, "centre_eV": -2.52, "lower_mark_eV": -4.8, "upper_mark_eV": -0.5}, "Co 3d": {"electrons_per_atom": 7.8, "centre_eV": -2.38, "lower_mark_eV": -4.2, "upper_mark_eV": -0.7}}, "states_at_the_fermi_level_per_eV_per_atom": 0.85, "mean_states_per_eV_per_atom_in_ranges_from_the_fermi_level": {"−1.5 to 0 eV": 1.16, "−0.3 to 0 eV": 0.86, "0 to 0.3 eV": 0.93, "0 to 1.5 eV": 0.91}, "shares_at_the_fermi_level_percent": {"Ta 5d": 45, "Co 3d": 45, "the rest": 10}, "states_at_the_fermi_level_per_eV_per_atom_of_its_element": {"Ta 5d": 0.77, "Co 3d": 0.76}}, "ground_state": {"method": "r²SCAN", "program": "our DFT code", "energy_above_hull_meV_per_atom": 68, "magnetic_order": "ferrimagnetic"}, "notes_on_the_results": {"notes": ["Within 1.5 eV of the Fermi level the density of states, per eV and atom and averaged over about 0.1 eV, is highest (1.44) at −0.85 eV. Within 1.5 eV of the Fermi level it is lowest (0.82) at −0.10 eV.", "The remaining notes are on the crystal's structure and ground state.", "The crystal lies 68 meV per atom above another structure of this formula, one built by analogy with a form of TaIr, in space group Pm-3m.", "In its magnetic order, a distortion strains the crystal by up to 1.7% and shifts atoms by up to 0.10 Å, which is averaged out in the structure that is given."]}, "run_times": {"this_property": ["Our DFT code, r²SCAN single point with density of states (26 atoms, 243 k-points, 1,024-point k-mesh for the density of states, spin-polarised): 35 min on 16 vCPUs (Intel Xeon)."]}}